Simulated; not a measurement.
{"formula": "C7H10O6", "space_group": "P2_1", "property": "relaxed structure and formation energy", "method": {"name": "r²SCAN+rVV10", "program": "dft", "known_error": "On molecular and organic crystals with hydrogen in our tests, none with a Hubbard U, it put 14 formation energies 0.1 eV per atom below their measured enthalpies, and made volumes 5% too small, on average. Its competing phases and elements may have used any of our builds. Put on one zero, their energies agreed within 0.13 meV per atom in nine of ten, but about one magnetic run in fifty ended in another state."}, "notes": ["The hull is built from a list of measured and predicted phases of these elements, in the same method. Most of those were relaxed by a learned potential and then loosely by DFT, which in a few left the potential's cell as it was.", "The formation energy leaves out zero-point energy, which matters with so much hydrogen.", "The cohesive energy is relative to free atoms, and not to free molecules.", "An organic compound can lie far above the hull and still keep, since its bonds change only over high barriers.", "The groups are judged by their atoms' distances, and leave out bonds to metals.", "A label such as C1 counts that element's sites, in the structure's order.", "The formation energy is relative to graphite, H₂ molecules and O₂ molecules.", "Our list of phases has no other structure of this formula, so none was compared.", "In a crystal of molecules, the gap in r²SCAN+rVV10 was typically 35 to 45% narrower than by G₀W₀ in our tests."], "caution": "Some of these results are doubtful; see the notes after them.", "values": {"formation_energy_eV_per_atom": -0.587, "energy_above_hull_meV_per_atom": 199, "cohesive_energy_eV_per_atom": 4.69, "band_gap_eV": 4.9, "gap_is_direct": false, "least_direct_gap_eV": 4.97, "density_g_per_cm3": 1.68, "volume_Å3_per_atom": 8.17, "magnetic_order": "none", "covalent_groups_of_non_metals_per_formula_unit": {"C7H10O6": 1}, "dimensions_of_bonding": 0, "is_polar": true, "nearest_neighbours_Å": {"H–O": 0.98, "C–H": 1.09, "C–O": 1.21}, "neighbours": {"C1": "2 H at 1.09 Å (110° apart), 1 O at 1.43 Å and 1 C at 1.50 Å (O–C–C 108°)", "C2, C4 and C7": "1 H at 1.09 to 1.10 Å, 1 O at 1.40 to 1.47 Å and 2 C at 1.50 to 1.54 Å", "C3 and C6": "2 O at 1.21 to 1.35 Å (122 to 123° apart) and 1 C at 1.49 to 1.52 Å", "C5": "3 H at 1.09 Å and 1 C at 1.49 Å", "H1, H2, H3, H4, H6, H7, H9 and H10": "1 C at 1.09 to 1.10 Å", "H5": "1 O at 0.98 Å, facing 1 O at 1.83 Å (O–H···O 153°)", "H8": "1 O at 0.98 Å, facing 1 O at 1.74 Å (O–H···O 173°)", "O1 and O6": "1 C at 1.21 Å", "O2 and O4": "2 C at 1.33 to 1.47 Å (111 to 116° apart)", "O3 and O5": "1 H at 0.98 Å and 1 C at 1.40 to 1.43 Å"}, "lowest_mixture_of_other_formulas": [{"formula": "H2O", "space_group": "R-3", "share_of_atoms": 0.652, "formation_energy_eV_per_atom": -1.067, "structure_is_from": "the Materials Project"}, {"formula": "C", "share_of_atoms": 0.283}, {"formula": "CO2", "space_group": "Pa-3", "share_of_atoms": 0.065, "formation_energy_eV_per_atom": -1.384, "structure_is_from": "the Materials Project"}], "energy_above_that_mixture_meV_per_atom": 199}, "measured": ["The calculation began from the structure of COD 2231990 (Bortoluzzi et al., Acta Crystallographica E, 2011, doi:10.1107/S1600536811038670).", "Measured: volume 9.11 Å³/atom (293 K, diffraction)."], "structure": {"cell": {"a": 6.515, "b": 5.232, "c": 11.055, "beta": 85.73}, "sites": [["C", "2a", -0.0215, 0, 0.2761], ["C", "2a", 0.1059, 0.3627, 0.8285], ["C", "2a", 0.1364, 0.824, 0.5865], ["C", "2a", 0.233, 0.5224, 0.911], ["C", "2a", 0.3194, 0.9264, 0.5132], ["C", "2a", 0.4385, 0.2097, 0.8028], ["C", "2a", 0.4549, 0.4725, 0.8591], ["H", "2a", 0.0202, 0.7688, 0.1189], ["H", "2a", 0.0503, 0.8632, 0.3343], ["H", "2a", 0.0919, 0.1417, 0.2424], ["H", "2a", 0.1907, 0.7239, 0.9096], ["H", "2a", 0.2789, 0.5214, 0.0857], ["H", "2a", 0.2856, 0.118, 0.4823], ["H", "2a", 0.3497, 0.8013, 0.4347], ["H", "2a", 0.3292, 0.1361, 0.0528], ["H", "2a", 0.4549, 0.9238, 0.5653], ["H", "2a", 0.4924, 0.6081, 0.7849], ["O", "2a", 0.0377, 0.404, 0.4137], ["O", "2a", 0.1885, 0.6239, 0.6553], ["O", "2a", 0.1998, 0.421, 1.0305], ["O", "2a", 0.2441, 0.1565, 0.7827], ["O", "2a", 0.3948, 0.9673, 0.0568], ["O", "2a", 0.4222, 0.5603, 0.221]], "relaxed_in": "r²SCAN+rVV10", "before_relaxation": {"source": "a measured one from the Crystallography Open Database", "space_group": "P2_1", "cell": {"a": 6.141, "b": 5.195, "c": 13.184, "beta": 95.12}, "sites": [["C", "2a", 0.0206, 0, 0.273], ["C", "2a", 0.0742, 0.3639, 0.8213], ["C", "2a", 0.11, 0.7964, 0.6095], ["C", "2a", 0.2154, 0.5278, 0.8976], ["C", "2a", 0.3079, 0.8846, 0.5629], ["C", "2a", 0.4264, 0.2087, 0.8206], ["C", "2a", 0.4464, 0.476, 0.8674], ["H", "2a", 0.046, 0.7902, 0.1441], ["H", "2a", 0.1029, 0.8802, 0.318], ["H", "2a", 0.1181, 0.1365, 0.2552], ["H", "2a", 0.1774, 0.7107, 0.8913], ["H", "2a", 0.265, 0.5242, 0.04], ["H", "2a", 0.2895, 0.061, 0.5422], ["H", "2a", 0.3294, 0.78, 0.5046], ["H", "2a", 0.339, 0.1202, 0.045], ["H", "2a", 0.4329, 0.87, 0.6118], ["H", "2a", 0.4839, 0.6014, 0.8162], ["O", "2a", 0.0705, 0.3789, 0.4084], ["O", "2a", 0.159, 0.6055, 0.6774], ["O", "2a", 0.1877, 0.4329, 0.9971], ["O", "2a", 0.2157, 0.1546, 0.7931], ["O", "2a", 0.3861, 0.9661, 0.0519], ["O", "2a", 0.4294, 0.5597, 0.1906]]}}, "notes_on_the_results": {"notes": ["DFT reaches this structure both by itself and after a learned potential has taken the relaxation's first steps. No distortion of lower symmetry was looked for, except any that an order of spins or orbitals brings, so the crystal may be unstable against one.", "The crystal's relaxation moved far from the starting structure.", "Its volume ends 10% smaller and its cell's c ends 16% shorter than in the measured structure from which it began. The calculation leaves out thermal and zero-point expansion.", "The strongest bonds, judged by their lengths, form separate C₇H₁₀O₆ groups, and the shortest contact between those is H–O at 1.74 Å. Between atoms other than H it is O–O at 2.72 Å.", "No moments survive from a start with parallel spins.", "The band gap is indirect, from the zone-boundary point k = (0.5, 0, 0) to the zone-boundary point k = (0, 0.5, 0). The least direct gap lies at a point near k = (0, 0.45, 0.46). Here k is in the reciprocal axes of the conventional cell."]}, "run_times": {"relaxation_and_ground_state": ["The learned potential PET-MAD, first guess at the structure, which DFT may not use (46 atoms): 32 s on 4 vCPUs (AMD EPYC).", "r²SCAN+rVV10 single point, 2 runs (46 atoms, 24 k-points, spin-polarised): 12 to 13 s each on 16 vCPUs (AMD EPYC).", "r²SCAN+rVV10 relaxation, 5 runs (46 atoms): from 7 s (18 k-points, 2 steps) to 40 s (24 k-points, 17 steps) on 16 vCPUs (AMD EPYC), summing to 1.8 min.", "r²SCAN+rVV10 single point with band energies, 3 runs (46 atoms, 24 k-points): from 11 s (bands at 24 k-points) to 20 s (bands at 69 k-points) on 16 vCPUs (AMD EPYC), summing to 43 s.", "Together these used 49 vCPU-minutes."]}}